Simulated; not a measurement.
{"formula": "K2FeP2O6", "space_group": "C2/m", "property": "magnetic ground state among collinear orders", "method": {"name": "r²SCAN+U (U = 2.5 eV on Fe)", "program": "dft", "known_error": "On oxides and halides with a U in our tests, it told rightly whether a magnet has a net moment or is an antiferromagnet in 158 of 184, missed measured ordered moments by 0.3 μB on average, and gave an order to 10 of 11 that really have none. Its competing phases and elements may have used any of our builds. Put on one zero, their energies agreed within 0.13 meV per atom in nine of ten, but about one magnetic run in fifty ended in another state."}, "notes": ["The moments are spins alone, and a site's is that within a sphere whose radius is about 0.4 of its atom's shortest bond.", "In our tests on oxides, the gap in r²SCAN with a U missed measured ones by 0.5 eV on average, and was about as often too wide as too narrow."], "caution": "Some of these results are doubtful; see the notes after them.", "structure": {"cell": {"a": 9.73, "b": 5.56, "c": 6.309, "beta": 120.44}, "sites": [["K", "4i", 0.2166, 0, 0.6836], ["Fe", "2a", 0, 0, 0], ["P", "4i", 0.4458, 0, 0.3006], ["O", "4i", 0.2654, 0, 0.1891], ["O", "8j", 0.0088, 0.2705, 0.2436]], "relaxed_in": "r²SCAN+U (U = 2.5 eV on Fe)", "starting_structure": "a calculated one from the Alexandria database"}, "values": {"magnetic_order": "antiferromagnetic", "kind_of_order_is_decided_in_this_method": true, "net_moment_μB_per_formula_unit": 0.0, "site_moments_μB": {"Fe": [3.52, -3.52]}, "list_of_orders": [{"order": "the ground state's order (spins opposed in none of the Fe–Fe pairs at 5.56 Å, none at 5.60 Å and all at 6.31 Å)", "energy_meV_per_magnetic_atom": -2.2}, {"order": "spins opposed in none of the Fe–Fe pairs at 5.56 Å, all at 5.60 Å and all at 6.31 Å", "energy_meV_per_magnetic_atom": -1.9}, {"order": "spins opposed in all of the Fe–Fe pairs at 5.56 Å, half at 5.60 Å and none at 6.31 Å", "energy_meV_per_magnetic_atom": -1.8}, {"order": "spins opposed in all of the Fe–Fe pairs at 5.56 Å, half at 5.60 Å and all at 6.31 Å", "energy_meV_per_magnetic_atom": -1.0}, {"order": "parallel spins", "energy_meV_per_magnetic_atom": 0}]}, "ground_state": {"method": "r²SCAN+U", "program": "dft", "energy_above_hull_meV_per_atom": 29}, "notes_on_the_results": {"notes": ["By their coarse meshes of k-points, the list's energies can be several meV off.", "The lowest calculated mixture of competing phases rests on the fitted energy of Fe, with which that metal's compounds are usually off by 0.1 eV for each of its atoms, and seldom by over 0.3. Alloys and other metal-rich compounds of Fe are left out in r²SCAN+U, and one of them might lower the mixture.", "Spins are parallel out to 5.60 Å, and opposed in all of the Fe–Fe pairs at 6.31 Å and in all at 6.33 Å. The spins form alternating (001) layers, 5.4 Å apart.", "This is the lowest state found from seven collinear starts. The list's distances and energies, per Fe, are from rougher runs with fewer k-points, on the structure relaxed from parallel spins. With the full k-points, and relaxed only where that promised a gain, this state lies 2.2 meV per Fe below parallel spins. Relaxing this order promised next to no gain, so its structure is the one to which the parallel start relaxed. The list leaves out further states, from −0.4 up.", "The electrons with a U may settle in several states, and this is the lowest that a search found in this cell."]}}